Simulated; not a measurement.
{"material": "amorphous Ga₀.₇Zr₀.₃O₁.₄₁N₀.₁₆ on GaN", "family": "amorphous insulators on GaN and silicon carbide", "design": {"channel": "GaN", "host": "Ga", "guest": "Zr", "share": 0.3, "nitrogen": 0.1}, "what": "one periodic stack of amorphous Ga₀.₇Zr₀.₃O₁.₄₁N₀.₁₆ and GaN(0001), with two interfaces", "formula": "Ga152Zr14H18N128O73", "method": "Quenched from the melt with the learned potential PET-MAD, and partly relaxed in r²SCAN with the channel's inner planes held. The barriers use this stack's line-up, HSE06 edges for the channel, and dielectric-dependent PBE0 edges for the vibrating glass. The channel is two mirrored halves, whose backs are capped with hydrogen and face each other across a gap.", "check_against_measurements": {"summary": "Barriers for holes were compared with 18 photoemission values from three groups, mostly of simple oxides on GaN. A change of insulator within one group's values was 0.63 eV off, against 1.03 eV for predicting no change, but among the metal oxides alone it was hardly better than predicting no change. Barriers for electrons failed the same check (1.6 eV off, no better than no change), and oxynitrides, the interface's own dipole and the other properties are unchecked.", "properties": {"barrier for holes": {"bar": "missed, with an error in a change of 0.63 eV, where 0.5 was allowed and predicting no change gives 1.03", "least_change_taken_as_resolved": "0.65 eV"}}, "failed": {"barrier for electrons": "an error in a change of 1.63 eV, against a bar of 0.50 and 1.60 for predicting no change"}}, "known_limit": "Against 12 measured cases on GaN and SiC, ten of this method's conduction edges were within about 0.8 eV, as often high as low. MgO's was about 3 eV too low, and that of an oxide of Al and Ti 1.5 eV too high. So a change in the barrier for electrons between insulators was no better than predicting none.", "caveats": ["By our own rule, a cell is partly crystallised if its cations' strongest Bragg peak is over half a perfect crystal's. Glassy ones have 0.15 to 0.4 of it, and some lie between.", "The hybrid's gaps of these glasses can miss those of real films by about 2 eV either way. Silica's is 9.9 eV against a measured 8.9 (Afanas'ev and Stesmans, 2000), and MgO's barriers on GaN are 2.3 eV for holes and 0.1 for electrons, against a measured 1.2 and 2.8 (Supardan and colleagues, 2019)."], "against_photoemission": "This very pair wasn't compared. In the check's Ga₂O₃ on GaN, the insulator's conduction edge over the channel's valence edge is 0.38 eV below one group's measured value, and the barrier for holes is within 0.1 eV of one group's measured value. Nitrogen moves the valence edge, and this design may miss by another amount.", "quench_ps": 13.8, "partly_crystallised": false, "strongest_bragg_peak_of_the_cations": 0.197, "barriers_ev": {"electrons": 1.242, "holes": 0.288}, "r2scan_gap_at_one_k_point_ev": 1.284, "largest_force_left_ev_angstrom": 0.084, "structure_from_learned_potential": {"lattice_angstrom": [[9.567, 5.524, 0.0], [-9.567, 5.524, 0.0], [0.0, 0.0, 46.675]], "sites_fractional": [["Ga", 0.9997, 0.4978, 0.6014], ["Ga", 0.1734, 0.8334, 0.6031], ["Ga", 0.0065, 0.0011, 0.6007], ["Ga", 0.1689, 0.333, 0.6008], ["Ga", 0.3357, 0.667, 0.6006], ["Ga", 0.3354, 0.171, 0.5994], ["Ga", 0.5092, 0.5055, 0.6014], ["Ga", 0.6716, 0.8364, 0.6006], ["Ga", 0.5029, 0.9996, 0.6039], ["Ga", 0.6662, 0.3305, 0.5987], ["Ga", 0.8408, 0.6728, 0.6011], ["Ga", 0.8346, 0.1668, 0.5983], ["N", 0.1668, 0.6649, 0.5879], ["N", 0.3376, 0.0018, 0.5891], ["N", 0.1685, 0.1694, 0.5863], ["N", 0.3388, 0.5008, 0.5884], ["N", 0.5022, 0.8342, 0.588], ["N", 0.5039, 0.338, 0.5865], ["N", 0.6728, 0.6704, 0.5873], ["N", 0.8391, 0.0005, 0.587], ["N", 0.6634, 0.1629, 0.5864], ["N", 0.8353, 0.5015, 0.5883], ["N", 0.0086, 0.8347, 0.5874], ["N", 0.0034, 0.3351, 0.5869], ["Ga", 0.1663, 0.6667, 0.5458], ["Ga", 0.3341, 0.9997, 0.5463], ["Ga", 0.1665, 0.167, 0.545], ["Ga", 0.3343, 0.5, 0.5458], ["Ga", 0.5004, 0.834, 0.5458], ["Ga", 0.5004, 0.3343, 0.545], ["Ga", 0.6674, 0.6671, 0.5455], ["Ga", 0.8343, 0.9996, 0.5452], ["Ga", 0.665, 0.1652, 0.545], ["Ga", 0.8341, 0.5007, 0.5456], ["Ga", 0.0016, 0.8336, 0.5457], ["Ga", 0.0009, 0.334, 0.5452], ["N", 0.0, 0.5, 0.5318], ["N", 0.1667, 0.8333, 0.5318], ["N", 0.0, 0.0, 0.5318], ["N", 0.1667, 0.3333, 0.5318], ["N", 0.3333, 0.6667, 0.5318], ["N", 0.3333, 0.1667, 0.5318], ["N", 0.5, 0.5, 0.5318], ["N", 0.6667, 0.8333, 0.5318], ["N", 0.5, 0.0, 0.5318], ["N", 0.6667, 0.3333, 0.5318], ["N", 0.8333, 0.6667, 0.5318], ["N", 0.8333, 0.1667, 0.5318], ["Ga", 0.0, 0.5, 0.4898], ["Ga", 0.1667, 0.8333, 0.4898], ["Ga", 0.0, 0.0, 0.4898], ["Ga", 0.1667, 0.3333, 0.4898], ["Ga", 0.3333, 0.6667, 0.4898], ["Ga", 0.3333, 0.1667, 0.4898], ["Ga", 0.5, 0.5, 0.4898], ["Ga", 0.6667, 0.8333, 0.4898], ["Ga", 0.5, 0.0, 0.4898], ["Ga", 0.6667, 0.3333, 0.4898], ["Ga", 0.8333, 0.6667, 0.4898], ["Ga", 0.8333, 0.1667, 0.4898], ["N", 0.1667, 0.6667, 0.4761], ["N", 0.3333, 1.0, 0.4761], ["N", 0.1667, 0.1667, 0.4761], ["N", 0.3333, 0.5, 0.4761], ["N", 0.5, 0.8333, 0.4761], ["N", 0.5, 0.3333, 0.4761], ["N", 0.6667, 0.6667, 0.4761], ["N", 0.8333, 1.0, 0.4761], ["N", 0.6667, 0.1667, 0.4761], ["N", 0.8333, 0.5, 0.4761], ["N", 0.0, 0.8333, 0.4761], ["N", 1.0, 0.3333, 0.4761], ["Ga", 0.1667, 0.6667, 0.4342], ["Ga", 0.3333, 1.0, 0.4342], ["Ga", 0.1667, 0.1667, 0.4342], ["Ga", 0.3333, 0.5, 0.4342], ["Ga", 0.5, 0.8333, 0.4342], ["Ga", 0.5, 0.3333, 0.4342], ["Ga", 0.6667, 0.6667, 0.4342], ["Ga", 0.8333, 1.0, 0.4342], ["Ga", 0.6667, 0.1667, 0.4342], ["Ga", 0.8333, 0.5, 0.4342], ["Ga", 0.0, 0.8333, 0.4342], ["Ga", 1.0, 0.3333, 0.4342], ["N", 0.0, 0.5, 0.4205], ["N", 0.1667, 0.8333, 0.4205], ["N", 0.0, 0.0, 0.4205], ["N", 0.1667, 0.3333, 0.4205], ["N", 0.3333, 0.6667, 0.4205], ["N", 0.3333, 0.1667, 0.4205], ["N", 0.5, 0.5, 0.4205], ["N", 0.6667, 0.8333, 0.4205], ["N", 0.5, 0.0, 0.4205], ["N", 0.6667, 0.3333, 0.4205], ["N", 0.8333, 0.6667, 0.4205], ["N", 0.8333, 0.1667, 0.4205], ["Ga", 0.0, 0.5, 0.3785], ["Ga", 0.1667, 0.8333, 0.3785], ["Ga", 0.0, 0.0, 0.3785], ["Ga", 0.1667, 0.3333, 0.3785], ["Ga", 0.3333, 0.6667, 0.3785], ["Ga", 0.3333, 0.1667, 0.3785], ["Ga", 0.5, 0.5, 0.3785], ["Ga", 0.6667, 0.8333, 0.3785], ["Ga", 0.5, 0.0, 0.3785], ["Ga", 0.6667, 0.3333, 0.3785], ["Ga", 0.8333, 0.6667, 0.3785], ["Ga", 0.8333, 0.1667, 0.3785], ["N", 0.1667, 0.6667, 0.3648], ["N", 0.3333, 1.0, 0.3648], ["N", 0.1667, 0.1667, 0.3648], ["N", 0.3333, 0.5, 0.3648], ["N", 0.5, 0.8333, 0.3648], ["N", 0.5, 0.3333, 0.3648], ["N", 0.6667, 0.6667, 0.3648], ["N", 0.8333, 1.0, 0.3648], ["N", 0.6667, 0.1667, 0.3648], ["N", 0.8333, 0.5, 0.3648], ["N", 0.0, 0.8333, 0.3648], ["N", 1.0, 0.3333, 0.3648], ["H", 0.3333, 1.0, 0.343], ["H", 0.1667, 0.1667, 0.343], ["H", 0.3333, 0.5, 0.343], ["H", 0.5, 0.8333, 0.343], ["H", 0.6667, 0.6667, 0.343], ["H", 0.6667, 0.1667, 0.343], ["H", 0.8333, 0.5, 0.343], ["H", 0.0, 0.8333, 0.343], ["H", 1.0, 0.3333, 0.343], ["Ga", 0.003, 0.5025, 0.0001], ["Ga", 0.1642, 0.8329, 0.0036], ["Ga", 0.0008, 0.0025, 0.0002], ["Ga", 0.16, 0.3322, 0.0017], ["Ga", 0.3342, 0.6721, 0.0016], ["Ga", 0.3314, 0.1701, 0.0018], ["Ga", 0.4972, 0.5024, 0.001], ["Ga", 0.6691, 0.8386, 0.0007], ["Ga", 0.5004, 0.0032, 0.9987], ["Ga", 0.6623, 0.3347, 0.9979], ["Ga", 0.8321, 0.6716, 0.9999], ["Ga", 0.8335, 0.175, 0.9989], ["N", 0.1667, 0.6682, 0.0153], ["N", 0.3345, 0.0026, 0.0137], ["N", 0.1637, 0.1667, 0.0147], ["N", 0.3303, 0.5018, 0.0135], ["N", 0.5034, 0.8394, 0.0139], ["N", 0.4985, 0.3365, 0.0142], ["N", 0.6641, 0.6692, 0.014], ["N", 0.8359, 0.0071, 0.0127], ["N", 0.6641, 0.1703, 0.0128], ["N", 0.8322, 0.5022, 0.0116], ["N", 0.9965, 0.835, 0.0146], ["N", 0.998, 0.3363, 0.0151], ["Ga", 0.1664, 0.666, 0.0565], ["Ga", 0.3346, 0.0007, 0.0558], ["Ga", 0.1661, 0.1663, 0.0562], ["Ga", 0.333, 0.5001, 0.0557], ["Ga", 0.5008, 0.8347, 0.0557], ["Ga", 0.5005, 0.3338, 0.0558], ["Ga", 0.6664, 0.667, 0.0558], ["Ga", 0.8342, 0.0017, 0.0552], ["Ga", 0.6664, 0.1674, 0.0549], ["Ga", 0.8331, 0.4999, 0.0547], ["Ga", 0.9989, 0.8334, 0.0562], ["Ga", 0.9995, 0.3336, 0.0561], ["N", 0.0, 0.5, 0.0694], ["N", 0.1667, 0.8333, 0.0694], ["N", 0.0, 0.0, 0.0694], ["N", 0.1667, 0.3333, 0.0694], ["N", 0.3333, 0.6667, 0.0694], ["N", 0.3333, 0.1667, 0.0694], ["N", 0.5, 0.5, 0.0694], ["N", 0.6667, 0.8333, 0.0694], ["N", 0.5, 0.0, 0.0694], ["N", 0.6667, 0.3333, 0.0694], ["N", 0.8333, 0.6667, 0.0694], ["N", 0.8333, 0.1667, 0.0694], ["Ga", 0.0, 0.5, 0.1113], ["Ga", 0.1667, 0.8333, 0.1113], ["Ga", 0.0, 0.0, 0.1113], ["Ga", 0.1667, 0.3333, 0.1113], ["Ga", 0.3333, 0.6667, 0.1113], ["Ga", 0.3333, 0.1667, 0.1113], ["Ga", 0.5, 0.5, 0.1113], ["Ga", 0.6667, 0.8333, 0.1113], ["Ga", 0.5, 0.0, 0.1113], ["Ga", 0.6667, 0.3333, 0.1113], ["Ga", 0.8333, 0.6667, 0.1113], ["Ga", 0.8333, 0.1667, 0.1113], ["N", 0.1667, 0.6667, 0.125], ["N", 0.3333, 1.0, 0.125], ["N", 0.1667, 0.1667, 0.125], ["N", 0.3333, 0.5, 0.125], ["N", 0.5, 0.8333, 0.125], ["N", 0.5, 0.3333, 0.125], ["N", 0.6667, 0.6667, 0.125], ["N", 0.8333, 1.0, 0.125], ["N", 0.6667, 0.1667, 0.125], ["N", 0.8333, 0.5, 0.125], ["N", 0.0, 0.8333, 0.125], ["N", 1.0, 0.3333, 0.125], ["Ga", 0.1667, 0.6667, 0.1669], ["Ga", 0.3333, 1.0, 0.1669], ["Ga", 0.1667, 0.1667, 0.1669], ["Ga", 0.3333, 0.5, 0.1669], ["Ga", 0.5, 0.8333, 0.1669], ["Ga", 0.5, 0.3333, 0.1669], ["Ga", 0.6667, 0.6667, 0.1669], ["Ga", 0.8333, 1.0, 0.1669], ["Ga", 0.6667, 0.1667, 0.1669], ["Ga", 0.8333, 0.5, 0.1669], ["Ga", 0.0, 0.8333, 0.1669], ["Ga", 1.0, 0.3333, 0.1669], ["N", 0.0, 0.5, 0.1806], ["N", 0.1667, 0.8333, 0.1806], ["N", 0.0, 0.0, 0.1806], ["N", 0.1667, 0.3333, 0.1806], ["N", 0.3333, 0.6667, 0.1806], ["N", 0.3333, 0.1667, 0.1806], ["N", 0.5, 0.5, 0.1806], ["N", 0.6667, 0.8333, 0.1806], ["N", 0.5, 0.0, 0.1806], ["N", 0.6667, 0.3333, 0.1806], ["N", 0.8333, 0.6667, 0.1806], ["N", 0.8333, 0.1667, 0.1806], ["Ga", 0.0, 0.5, 0.2226], ["Ga", 0.1667, 0.8333, 0.2226], ["Ga", 0.0, 0.0, 0.2226], ["Ga", 0.1667, 0.3333, 0.2226], ["Ga", 0.3333, 0.6667, 0.2226], ["Ga", 0.3333, 0.1667, 0.2226], ["Ga", 0.5, 0.5, 0.2226], ["Ga", 0.6667, 0.8333, 0.2226], ["Ga", 0.5, 0.0, 0.2226], ["Ga", 0.6667, 0.3333, 0.2226], ["Ga", 0.8333, 0.6667, 0.2226], ["Ga", 0.8333, 0.1667, 0.2226], ["N", 0.1667, 0.6667, 0.2363], ["N", 0.3333, 1.0, 0.2363], ["N", 0.1667, 0.1667, 0.2363], ["N", 0.3333, 0.5, 0.2363], ["N", 0.5, 0.8333, 0.2363], ["N", 0.5, 0.3333, 0.2363], ["N", 0.6667, 0.6667, 0.2363], ["N", 0.8333, 1.0, 0.2363], ["N", 0.6667, 0.1667, 0.2363], ["N", 0.8333, 0.5, 0.2363], ["N", 0.0, 0.8333, 0.2363], ["N", 1.0, 0.3333, 0.2363], ["H", 0.3333, 1.0, 0.2581], ["H", 0.1667, 0.1667, 0.2581], ["H", 0.3333, 0.5, 0.2581], ["H", 0.5, 0.8333, 0.2581], ["H", 0.6667, 0.6667, 0.2581], ["H", 0.6667, 0.1667, 0.2581], ["H", 0.8333, 0.5, 0.2581], ["H", 0.0, 0.8333, 0.2581], ["H", 1.0, 0.3333, 0.2581], ["Zr", 0.312, 0.3656, 0.9373], ["N", 0.7182, 0.7146, 0.6989], ["O", 0.1204, 0.4351, 0.7561], ["N", 0.3013, 0.8788, 0.8237], ["O", 0.3474, 0.7127, 0.9629], ["N", 0.314, 0.0833, 0.7432], ["Zr", 0.138, 0.8932, 0.7226], ["Ga", 0.8129, 0.3521, 0.6602], ["O", 0.1436, 0.3086, 0.9624], ["Ga", 0.4505, 0.2434, 0.7212], ["Ga", 0.2559, 0.4425, 0.7865], ["O", 0.3063, 0.3458, 0.7595], ["O", 0.5364, 0.8512, 0.8236], ["Zr", 0.9243, 0.8157, 0.7762], ["O", 0.7076, 0.9076, 0.7363], ["N", 0.3338, 0.5885, 0.8575], ["O", 0.7788, 0.8471, 0.7933], ["Ga", 0.9378, 0.3792, 0.7663], ["Ga", 0.577, 0.3162, 0.8248], ["O", 0.8497, 0.2273, 0.9615], ["Ga", 0.6589, 0.5118, 0.9437], ["O", 0.3488, 0.2202, 0.6374], ["Ga", 0.7969, 0.2184, 0.8242], ["Ga", 0.326, 0.6444, 0.8958], ["Ga", 0.4874, 0.9913, 0.8117], ["Zr", 0.5611, 0.4846, 0.773], ["O", 0.8298, 0.1036, 0.7976], ["Zr", 0.8235, 0.5959, 0.7201], ["O", 0.7501, 0.6517, 0.7562], ["O", 0.9023, 0.4292, 0.9062], ["O", 0.0517, 0.0088, 0.6388], ["Ga", 0.7688, 0.6895, 0.8837], ["N", 0.1154, 0.0285, 0.7955], ["O", 0.3093, 0.1619, 0.9621], ["O", 0.1635, 0.0518, 0.8589], ["Ga", 0.4362, 0.0042, 0.7395], ["O", 0.9884, 0.4704, 0.6425], ["Ga", 0.3063, 0.2303, 0.8695], ["O", 0.4951, 0.9661, 0.6442], ["O", 0.8642, 0.4508, 0.7401], ["O", 0.1615, 0.2819, 0.6999], ["O", 0.4042, 0.2926, 0.6873], ["O", 0.0146, 0.7306, 0.7485], ["O", 0.5083, 0.0059, 0.9579], ["O", 0.44, 0.5952, 0.7358], ["O", 0.56, 0.1548, 0.7168], ["O", 0.1725, 0.2896, 0.8676], ["Zr", 0.7168, 0.0202, 0.6664], ["Ga", 0.2785, 0.1688, 0.7754], ["Ga", 0.8265, 0.8489, 0.9417], ["O", 0.7, 0.4928, 0.8045], ["Zr", 0.9915, 0.1051, 0.8748], ["O", 0.7388, 0.4076, 0.8529], ["Zr", 0.8885, 0.5592, 0.8285], ["O", 0.154, 0.0027, 0.6862], ["Ga", 0.0356, 0.8464, 0.6587], ["O", 0.6545, 0.3194, 0.6389], ["O", 0.4989, 0.7728, 0.9093], ["O", 0.9885, 0.7601, 0.8134], ["O", 0.7999, 0.6798, 0.9604], ["O", 0.595, 0.2081, 0.9007], ["O", 0.9252, 0.2362, 0.8528], ["O", 0.2211, 0.5702, 0.6915], ["O", 0.1813, 0.8236, 0.6436], ["Ga", 0.1654, 0.9812, 0.9463], ["O", 0.0455, 0.5461, 0.8517], ["O", 0.6561, 0.6872, 0.8515], ["Ga", 0.4708, 0.5417, 0.8431], ["O", 0.1463, 0.8207, 0.9642], ["O", 0.4472, 0.5337, 0.8026], ["O", 0.4581, 0.3625, 0.8491], ["O", 0.9198, 0.6741, 0.869], ["Ga", 0.3323, 0.7241, 0.8297], ["O", 0.3137, 0.8701, 0.7112], ["Zr", 0.3529, 0.8119, 0.67], ["O", 0.2368, 0.4658, 0.9168], ["Zr", 0.1202, 0.4161, 0.8418], ["O", 0.5859, 0.4095, 0.7357], ["N", 0.6126, 0.1673, 0.8236], ["O", 0.88, 0.0194, 0.6827], ["Zr", 0.1875, 0.1801, 0.6672], ["N", 0.1914, 0.6945, 0.9065], ["O", 0.528, 0.9768, 0.7695], ["Ga", 0.1815, 0.6905, 0.9454], ["O", 0.9708, 0.1707, 0.9121], ["O", 0.679, 0.8585, 0.9604], ["O", 0.3593, 0.2626, 0.9082], ["O", 0.1198, 0.289, 0.8089], ["O", 0.7575, 0.435, 0.6896], ["O", 0.7943, 0.2187, 0.6866], ["Ga", 0.5747, 0.7411, 0.7164], ["O", 0.4892, 0.496, 0.9604], ["Ga", 0.1631, 0.9321, 0.826], ["Ga", 0.7013, 0.6977, 0.6584], ["Zr", 0.4662, 0.1458, 0.9314], ["O", 0.8051, 0.1636, 0.6363], ["O", 0.4562, 0.2796, 0.7921], ["O", 0.9869, 0.7436, 0.6939], ["Zr", 0.243, 0.4506, 0.723], ["O", 0.8524, 0.8633, 0.9031], ["O", 0.2824, 0.9956, 0.9184], ["O", 0.3086, 0.6526, 0.6402], ["Ga", 0.5187, 0.3485, 0.6557], ["O", 0.9138, 0.3984, 0.8052], ["O", 0.5324, 0.8423, 0.6891], ["O", 0.6242, 0.3383, 0.9589], ["O", 0.877, 0.9794, 0.8421], ["N", 0.6755, 0.5241, 0.9051], ["O", 0.8132, 0.2076, 0.7485], ["Ga", 0.1583, 0.4874, 0.6563], ["O", 0.6822, 0.8395, 0.6403], ["O", 0.8602, 0.7103, 0.6406], ["O", 0.9881, 0.948, 0.739], ["O", 0.001, 0.9742, 0.9593], ["O", 0.5568, 0.5242, 0.6419], ["O", 0.1628, 0.3347, 0.6412], ["Ga", 0.7191, 0.0306, 0.7643], ["Ga", 0.6993, 0.8428, 0.8277], ["Ga", 0.9886, 0.0901, 0.8079], ["O", 0.0495, 0.5192, 0.9617], ["Ga", 0.7499, 0.2841, 0.719], ["O", 0.2173, 0.5632, 0.8073], ["Ga", 0.5143, 0.846, 0.9437], ["Ga", 0.85, 0.9075, 0.7129], ["Zr", 0.9904, 0.3384, 0.9336], ["Ga", 0.7214, 0.3894, 0.892], ["Ga", 0.0245, 0.6071, 0.888]]}, "structure_after_r2scan": {"lattice_angstrom": [[9.567, 5.524, 0.0], [-9.567, 5.524, 0.0], [0.0, 0.0, 46.675]], "sites_fractional": [["Ga", 0.9987, 0.4961, 0.6016], ["Ga", 0.1725, 0.832, 0.6032], ["Ga", 0.0069, 0.0, 0.6008], ["Ga", 0.1688, 0.331, 0.6007], ["Ga", 0.3348, 0.6644, 0.6008], ["Ga", 0.3376, 0.1712, 0.6004], ["Ga", 0.5086, 0.5017, 0.6022], ["Ga", 0.6714, 0.8347, 0.6009], ["Ga", 0.5026, 0.9977, 0.6042], ["Ga", 0.6653, 0.3279, 0.5983], ["Ga", 0.8397, 0.6718, 0.6009], ["Ga", 0.8345, 0.1636, 0.5981], ["N", 0.1661, 0.6633, 0.588], ["N", 0.3376, 0.0008, 0.5892], ["N", 0.17, 0.1681, 0.5865], ["N", 0.3392, 0.4992, 0.5884], ["N", 0.5016, 0.8322, 0.5881], ["N", 0.5041, 0.3369, 0.5862], ["N", 0.6712, 0.668, 0.5873], ["N", 0.8393, 0.9973, 0.5866], ["N", 0.6636, 0.1605, 0.5862], ["N", 0.8352, 0.5004, 0.5883], ["N", 0.0084, 0.8335, 0.5872], ["N", 0.003, 0.3339, 0.587], ["Ga", 0.1662, 0.6666, 0.546], ["Ga", 0.3342, 0.9998, 0.5466], ["Ga", 0.1669, 0.1669, 0.5453], ["Ga", 0.3346, 0.4999, 0.5461], ["Ga", 0.5004, 0.8339, 0.5461], ["Ga", 0.5001, 0.3343, 0.5451], ["Ga", 0.667, 0.6667, 0.5457], ["Ga", 0.8343, 0.999, 0.5453], ["Ga", 0.6649, 0.1647, 0.5451], ["Ga", 0.8341, 0.5007, 0.5458], ["Ga", 0.0017, 0.8336, 0.5458], ["Ga", 0.0009, 0.334, 0.5453], ["N", 0.0, 0.5, 0.5318], ["N", 0.1667, 0.8333, 0.5318], ["N", 0.0, 0.0, 0.5318], ["N", 0.1667, 0.3333, 0.5318], ["N", 0.3333, 0.6667, 0.5318], ["N", 0.3333, 0.1667, 0.5318], ["N", 0.5, 0.5, 0.5318], ["N", 0.6667, 0.8333, 0.5318], ["N", 0.5, 0.0, 0.5318], ["N", 0.6667, 0.3333, 0.5318], ["N", 0.8333, 0.6667, 0.5318], ["N", 0.8333, 0.1667, 0.5318], ["Ga", 0.0, 0.5, 0.4898], ["Ga", 0.1667, 0.8333, 0.4898], ["Ga", 0.0, 0.0, 0.4898], ["Ga", 0.1667, 0.3333, 0.4898], ["Ga", 0.3333, 0.6667, 0.4898], ["Ga", 0.3333, 0.1667, 0.4898], ["Ga", 0.5, 0.5, 0.4898], ["Ga", 0.6667, 0.8333, 0.4898], ["Ga", 0.5, 0.0, 0.4898], ["Ga", 0.6667, 0.3333, 0.4898], ["Ga", 0.8333, 0.6667, 0.4898], ["Ga", 0.8333, 0.1667, 0.4898], ["N", 0.1667, 0.6667, 0.4761], ["N", 0.3333, 1.0, 0.4761], ["N", 0.1667, 0.1667, 0.4761], ["N", 0.3333, 0.5, 0.4761], ["N", 0.5, 0.8333, 0.4761], ["N", 0.5, 0.3333, 0.4761], ["N", 0.6667, 0.6667, 0.4761], ["N", 0.8333, 1.0, 0.4761], ["N", 0.6667, 0.1667, 0.4761], ["N", 0.8333, 0.5, 0.4761], ["N", 0.0, 0.8333, 0.4761], ["N", 1.0, 0.3333, 0.4761], ["Ga", 0.1667, 0.6667, 0.4342], ["Ga", 0.3333, 1.0, 0.4342], ["Ga", 0.1667, 0.1667, 0.4342], ["Ga", 0.3333, 0.5, 0.4342], ["Ga", 0.5, 0.8333, 0.4342], ["Ga", 0.5, 0.3333, 0.4342], ["Ga", 0.6667, 0.6667, 0.4342], ["Ga", 0.8333, 1.0, 0.4342], ["Ga", 0.6667, 0.1667, 0.4342], ["Ga", 0.8333, 0.5, 0.4342], ["Ga", 0.0, 0.8333, 0.4342], ["Ga", 1.0, 0.3333, 0.4342], ["N", 0.0, 0.5, 0.4205], ["N", 0.1667, 0.8333, 0.4205], ["N", 0.0, 0.0, 0.4205], ["N", 0.1667, 0.3333, 0.4205], ["N", 0.3333, 0.6667, 0.4205], ["N", 0.3333, 0.1667, 0.4205], ["N", 0.5, 0.5, 0.4205], ["N", 0.6667, 0.8333, 0.4205], ["N", 0.5, 0.0, 0.4205], ["N", 0.6667, 0.3333, 0.4205], ["N", 0.8333, 0.6667, 0.4205], ["N", 0.8333, 0.1667, 0.4205], ["Ga", 0.0, 0.5, 0.3785], ["Ga", 0.1667, 0.8333, 0.3785], ["Ga", 0.0, 0.0, 0.3785], ["Ga", 0.1667, 0.3333, 0.3785], ["Ga", 0.3333, 0.6667, 0.3785], ["Ga", 0.3333, 0.1667, 0.3785], ["Ga", 0.5, 0.5, 0.3785], ["Ga", 0.6667, 0.8333, 0.3785], ["Ga", 0.5, 0.0, 0.3785], ["Ga", 0.6667, 0.3333, 0.3785], ["Ga", 0.8333, 0.6667, 0.3785], ["Ga", 0.8333, 0.1667, 0.3785], ["N", 0.1667, 0.6667, 0.3648], ["N", 0.3333, 1.0, 0.3648], ["N", 0.1667, 0.1667, 0.3648], ["N", 0.3333, 0.5, 0.3648], ["N", 0.5, 0.8333, 0.3648], ["N", 0.5, 0.3333, 0.3648], ["N", 0.6667, 0.6667, 0.3648], ["N", 0.8333, 1.0, 0.3648], ["N", 0.6667, 0.1667, 0.3648], ["N", 0.8333, 0.5, 0.3648], ["N", 0.0, 0.8333, 0.3648], ["N", 1.0, 0.3333, 0.3648], ["H", 0.3333, 1.0, 0.343], ["H", 0.1667, 0.1667, 0.343], ["H", 0.3333, 0.5, 0.343], ["H", 0.5, 0.8333, 0.343], ["H", 0.6667, 0.6667, 0.343], ["H", 0.6667, 0.1667, 0.343], ["H", 0.8333, 0.5, 0.343], ["H", 0.0, 0.8333, 0.343], ["H", 1.0, 0.3333, 0.343], ["Ga", 0.0009, 0.4999, 0.9996], ["Ga", 0.1617, 0.83, 0.003], ["Ga", 0.9986, 0.0005, 0.9996], ["Ga", 0.1575, 0.3293, 0.0014], ["Ga", 0.3314, 0.6695, 0.0013], ["Ga", 0.3292, 0.1675, 0.0016], ["Ga", 0.4947, 0.5001, 0.0006], ["Ga", 0.6667, 0.8362, 0.0003], ["Ga", 0.4982, 0.0002, 0.9985], ["Ga", 0.6597, 0.3316, 0.9978], ["Ga", 0.8298, 0.669, 0.9995], ["Ga", 0.8311, 0.1726, 0.9988], ["N", 0.1645, 0.6659, 0.0152], ["N", 0.3323, 0.9999, 0.0135], ["N", 0.1616, 0.1642, 0.0146], ["N", 0.3281, 0.4995, 0.0134], ["N", 0.5013, 0.8367, 0.0137], ["N", 0.4964, 0.3344, 0.0141], ["N", 0.6622, 0.6672, 0.0138], ["N", 0.8338, 0.0046, 0.0126], ["N", 0.6616, 0.1676, 0.0128], ["N", 0.8301, 0.4999, 0.0115], ["N", 0.9945, 0.833, 0.0143], ["N", 0.9961, 0.3343, 0.015], ["Ga", 0.1661, 0.6658, 0.0563], ["Ga", 0.3343, 0.0003, 0.0556], ["Ga", 0.1657, 0.166, 0.056], ["Ga", 0.3327, 0.4998, 0.0555], ["Ga", 0.5006, 0.8345, 0.0555], ["Ga", 0.5002, 0.3336, 0.0556], ["Ga", 0.6661, 0.6668, 0.0556], ["Ga", 0.834, 0.0014, 0.055], ["Ga", 0.666, 0.167, 0.0548], ["Ga", 0.8328, 0.4997, 0.0545], ["Ga", 0.9986, 0.8333, 0.0559], ["Ga", 0.9993, 0.3335, 0.0559], ["N", 0.0, 0.5, 0.0694], ["N", 0.1667, 0.8333, 0.0694], ["N", 0.0, 0.0, 0.0694], ["N", 0.1667, 0.3333, 0.0694], ["N", 0.3333, 0.6667, 0.0694], ["N", 0.3333, 0.1667, 0.0694], ["N", 0.5, 0.5, 0.0694], ["N", 0.6667, 0.8333, 0.0694], ["N", 0.5, 0.0, 0.0694], ["N", 0.6667, 0.3333, 0.0694], ["N", 0.8333, 0.6667, 0.0694], ["N", 0.8333, 0.1667, 0.0694], ["Ga", 0.0, 0.5, 0.1113], ["Ga", 0.1667, 0.8333, 0.1113], ["Ga", 0.0, 0.0, 0.1113], ["Ga", 0.1667, 0.3333, 0.1113], ["Ga", 0.3333, 0.6667, 0.1113], ["Ga", 0.3333, 0.1667, 0.1113], ["Ga", 0.5, 0.5, 0.1113], ["Ga", 0.6667, 0.8333, 0.1113], ["Ga", 0.5, 0.0, 0.1113], ["Ga", 0.6667, 0.3333, 0.1113], ["Ga", 0.8333, 0.6667, 0.1113], ["Ga", 0.8333, 0.1667, 0.1113], ["N", 0.1667, 0.6667, 0.125], ["N", 0.3333, 1.0, 0.125], ["N", 0.1667, 0.1667, 0.125], ["N", 0.3333, 0.5, 0.125], ["N", 0.5, 0.8333, 0.125], ["N", 0.5, 0.3333, 0.125], ["N", 0.6667, 0.6667, 0.125], ["N", 0.8333, 1.0, 0.125], ["N", 0.6667, 0.1667, 0.125], ["N", 0.8333, 0.5, 0.125], ["N", 0.0, 0.8333, 0.125], ["N", 1.0, 0.3333, 0.125], ["Ga", 0.1667, 0.6667, 0.1669], ["Ga", 0.3333, 1.0, 0.1669], ["Ga", 0.1667, 0.1667, 0.1669], ["Ga", 0.3333, 0.5, 0.1669], ["Ga", 0.5, 0.8333, 0.1669], ["Ga", 0.5, 0.3333, 0.1669], ["Ga", 0.6667, 0.6667, 0.1669], ["Ga", 0.8333, 1.0, 0.1669], ["Ga", 0.6667, 0.1667, 0.1669], ["Ga", 0.8333, 0.5, 0.1669], ["Ga", 0.0, 0.8333, 0.1669], ["Ga", 1.0, 0.3333, 0.1669], ["N", 0.0, 0.5, 0.1806], ["N", 0.1667, 0.8333, 0.1806], ["N", 0.0, 0.0, 0.1806], ["N", 0.1667, 0.3333, 0.1806], ["N", 0.3333, 0.6667, 0.1806], ["N", 0.3333, 0.1667, 0.1806], ["N", 0.5, 0.5, 0.1806], ["N", 0.6667, 0.8333, 0.1806], ["N", 0.5, 0.0, 0.1806], ["N", 0.6667, 0.3333, 0.1806], ["N", 0.8333, 0.6667, 0.1806], ["N", 0.8333, 0.1667, 0.1806], ["Ga", 0.0, 0.5, 0.2226], ["Ga", 0.1667, 0.8333, 0.2226], ["Ga", 0.0, 0.0, 0.2226], ["Ga", 0.1667, 0.3333, 0.2226], ["Ga", 0.3333, 0.6667, 0.2226], ["Ga", 0.3333, 0.1667, 0.2226], ["Ga", 0.5, 0.5, 0.2226], ["Ga", 0.6667, 0.8333, 0.2226], ["Ga", 0.5, 0.0, 0.2226], ["Ga", 0.6667, 0.3333, 0.2226], ["Ga", 0.8333, 0.6667, 0.2226], ["Ga", 0.8333, 0.1667, 0.2226], ["N", 0.1667, 0.6667, 0.2363], ["N", 0.3333, 1.0, 0.2363], ["N", 0.1667, 0.1667, 0.2363], ["N", 0.3333, 0.5, 0.2363], ["N", 0.5, 0.8333, 0.2363], ["N", 0.5, 0.3333, 0.2363], ["N", 0.6667, 0.6667, 0.2363], ["N", 0.8333, 1.0, 0.2363], ["N", 0.6667, 0.1667, 0.2363], ["N", 0.8333, 0.5, 0.2363], ["N", 0.0, 0.8333, 0.2363], ["N", 1.0, 0.3333, 0.2363], ["H", 0.3333, 1.0, 0.2581], ["H", 0.1667, 0.1667, 0.2581], ["H", 0.3333, 0.5, 0.2581], ["H", 0.5, 0.8333, 0.2581], ["H", 0.6667, 0.6667, 0.2581], ["H", 0.6667, 0.1667, 0.2581], ["H", 0.8333, 0.5, 0.2581], ["H", 0.0, 0.8333, 0.2581], ["H", 1.0, 0.3333, 0.2581], ["Zr", 0.3055, 0.3574, 0.9372], ["N", 0.7113, 0.7071, 0.699], ["O", 0.1092, 0.4223, 0.7558], ["N", 0.2884, 0.861, 0.8232], ["O", 0.3423, 0.7073, 0.9625], ["N", 0.3025, 0.0663, 0.7435], ["Zr", 0.124, 0.8769, 0.7224], ["Ga", 0.8067, 0.3629, 0.6609], ["O", 0.1372, 0.3, 0.9625], ["Ga", 0.4406, 0.2258, 0.7222], ["Ga", 0.2416, 0.4238, 0.7867], ["O", 0.293, 0.3296, 0.7594], ["O", 0.5244, 0.8344, 0.8234], ["Zr", 0.912, 0.798, 0.7762], ["O", 0.694, 0.8908, 0.7374], ["N", 0.3235, 0.5729, 0.8576], ["O", 0.766, 0.8292, 0.7933], ["Ga", 0.9269, 0.3672, 0.7652], ["Ga", 0.5643, 0.3002, 0.8248], ["O", 0.843, 0.2206, 0.9615], ["Ga", 0.6526, 0.5044, 0.9434], ["O", 0.3585, 0.2244, 0.638], ["Ga", 0.7854, 0.2038, 0.8242], ["Ga", 0.3185, 0.6329, 0.8955], ["Ga", 0.4752, 0.9749, 0.8121], ["Zr", 0.5485, 0.4686, 0.7733], ["O", 0.8156, 0.0837, 0.799], ["Zr", 0.8049, 0.5809, 0.7195], ["O", 0.7356, 0.6356, 0.7556], ["O", 0.8962, 0.4187, 0.9061], ["O", 0.0527, 0.007, 0.6388], ["Ga", 0.7612, 0.6778, 0.8832], ["N", 0.1015, 0.0106, 0.7956], ["O", 0.3034, 0.1547, 0.9621], ["O", 0.1511, 0.0368, 0.8588], ["Ga", 0.4215, 0.9838, 0.7401], ["O", 0.9833, 0.4647, 0.6428], ["Ga", 0.2943, 0.2148, 0.8698], ["O", 0.4889, 0.9577, 0.6442], ["O", 0.8521, 0.4284, 0.7355], ["O", 0.1617, 0.2797, 0.698], ["O", 0.4024, 0.2794, 0.6882], ["O", 0.9984, 0.7119, 0.748], ["O", 0.5037, 0.9997, 0.9578], ["O", 0.4324, 0.5803, 0.7352], ["O", 0.5482, 0.133, 0.7171], ["O", 0.1603, 0.2728, 0.8682], ["Zr", 0.7066, 0.013, 0.666], ["Ga", 0.2649, 0.1512, 0.7755], ["Ga", 0.8215, 0.8422, 0.9412], ["O", 0.6876, 0.4781, 0.8046], ["Zr", 0.9776, 0.0882, 0.8753], ["O", 0.7281, 0.3913, 0.8529], ["Zr", 0.8771, 0.542, 0.8284], ["O", 0.1443, 0.994, 0.6867], ["Ga", 0.0317, 0.8421, 0.659], ["O", 0.6507, 0.3062, 0.6375], ["O", 0.4919, 0.7623, 0.9092], ["O", 0.977, 0.7418, 0.8129], ["O", 0.795, 0.6734, 0.96], ["O", 0.5903, 0.1976, 0.901], ["O", 0.9139, 0.2212, 0.8529], ["O", 0.2151, 0.5621, 0.6915], ["O", 0.1774, 0.8193, 0.6435], ["Ga", 0.1612, 0.9752, 0.946], ["O", 0.0343, 0.529, 0.8515], ["O", 0.6456, 0.6719, 0.8515], ["Ga", 0.4599, 0.5263, 0.8432], ["O", 0.1418, 0.8145, 0.9637], ["O", 0.434, 0.5164, 0.8028], ["O", 0.4462, 0.3468, 0.8491], ["O", 0.9109, 0.6611, 0.8686], ["Ga", 0.3207, 0.7072, 0.8295], ["O", 0.3003, 0.8548, 0.7112], ["Zr", 0.3444, 0.8018, 0.6702], ["O", 0.2271, 0.4549, 0.9169], ["Zr", 0.1108, 0.4, 0.8425], ["O", 0.5777, 0.391, 0.7367], ["N", 0.6007, 0.1524, 0.8229], ["O", 0.8629, 0.0132, 0.685], ["Zr", 0.1958, 0.1773, 0.6667], ["N", 0.1856, 0.6862, 0.9057], ["O", 0.515, 0.9591, 0.7701], ["Ga", 0.1764, 0.6837, 0.9446], ["O", 0.9614, 0.16, 0.9126], ["O", 0.674, 0.8522, 0.9599], ["O", 0.3516, 0.2546, 0.9082], ["O", 0.1059, 0.2717, 0.8092], ["O", 0.7214, 0.4421, 0.6839], ["O", 0.7857, 0.2233, 0.6851], ["Ga", 0.5651, 0.7293, 0.7162], ["O", 0.4832, 0.4891, 0.9601], ["Ga", 0.1504, 0.9152, 0.826], ["Ga", 0.6986, 0.6929, 0.6587], ["Zr", 0.4619, 0.1389, 0.9315], ["O", 0.8031, 0.1427, 0.6356], ["O", 0.4422, 0.2629, 0.7922], ["O", 0.9761, 0.7306, 0.6934], ["Zr", 0.2352, 0.4403, 0.723], ["O", 0.845, 0.8535, 0.9026], ["O", 0.2785, 0.9898, 0.918], ["O", 0.3009, 0.644, 0.6401], ["Ga", 0.5372, 0.3554, 0.6596], ["O", 0.8971, 0.3832, 0.8038], ["O", 0.522, 0.8299, 0.6891], ["O", 0.618, 0.3312, 0.9589], ["O", 0.8665, 0.9616, 0.8426], ["N", 0.6681, 0.513, 0.9049], ["O", 0.8053, 0.1863, 0.7498], ["Ga", 0.1529, 0.4774, 0.6567], ["O", 0.6772, 0.8332, 0.6405], ["O", 0.8584, 0.7106, 0.6402], ["O", 0.9778, 0.9337, 0.7397], ["O", 0.9959, 0.9676, 0.9589], ["O", 0.5573, 0.5201, 0.6421], ["O", 0.1623, 0.3295, 0.6408], ["Ga", 0.7049, 0.0081, 0.7663], ["Ga", 0.6883, 0.8279, 0.8279], ["Ga", 0.9778, 0.0735, 0.8086], ["O", 0.0453, 0.5135, 0.9613], ["Ga", 0.7369, 0.2498, 0.7207], ["O", 0.204, 0.5446, 0.8076], ["Ga", 0.5088, 0.839, 0.9433], ["Ga", 0.8394, 0.8981, 0.714], ["Zr", 0.9841, 0.3292, 0.9335], ["Ga", 0.7155, 0.3788, 0.8921], ["Ga", 0.0175, 0.5958, 0.8875]]}, "definitions": "The barrier for holes is the channel's valence edge less the insulator's, and that for electrons is the insulator's conduction edge less the channel's. By our own rule, the glass's valence edge passes over one filled level for every 20 anions, which in oxides usually puts it 0.2 to 0.7 eV under the highest, and with nitrogen can put it further. Its conduction edge passes over up to as many empty levels that are spread over fewer than ten atoms.", "run_times": ["r²SCAN and HSE06 on the channel's crystal (4 atoms): 11 s on 16 vCPUs (Intel Xeon).", "melt, quench and vibrations of the glass with PET-MAD, 6 runs (113 atoms): 1,336 to 2,490 s each on 4 vCPUs (AMD EPYC, Intel Xeon).", "r²SCAN relaxation of the glass in the DFT code, 6 runs (113 atoms): 384 to 1,225 s each on 16 vCPUs (Intel Xeon).", "levels of the glass in the DFT code, once with HSE06 and twice with dielectric-dependent PBE0, 6 runs (113 atoms): 429 to 1,126 s each on 16 vCPUs (Intel Xeon).", "melt and quench of the insulator on the channel with PET-MAD, 10 runs (295 atoms): 810 to 1,778 s each on 16 vCPUs (AMD EPYC, Intel Xeon).", "r²SCAN relaxation of the stack in the DFT code, 10 runs (385 atoms): 361 to 1,089 s each on 16 vCPUs (Intel Xeon)."]}